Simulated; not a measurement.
{"formula": "Tl4YCl7", "space_group": "C2/m", "property": "spin–orbit splittings at the band edges", "method": {"name": "r²SCAN with spin–orbit coupling", "program": "dft", "known_error": "In our tests on 11 semiconductors with no atom heavier than tellurium, r²SCAN's split-off energies were typically 5% under the measured ones (in Carrier and Wei, arXiv:cond-mat/0403409), while its gaps are usually too narrow, and its spin splittings have had only one test against measurement (Sakano et al., arXiv:1205.3005)."}, "notes": ["The bands, and so the gap, were made self-consistent with spin–orbit coupling, with no atom moved.", "The crystal has an inversion, which with time reversal keeps every level twofold, so no band's spins are split.", "Coordinates of k are in the reciprocal axes of the conventional cell.", "The remaining notes are on the crystal's structure and ground state.", "The gap of a halide in r²SCAN+rVV10 is typically 25 to 35% too narrow, by our tests.", "With spin–orbit coupling a gap in r²SCAN+rVV10 is usually too narrow, so it needn't be nearer the real one than the gap without."], "caution": "The crystal's structure or ground state is in some doubt; see the notes after the results.", "structure": {"cell": {"a": 19.876, "b": 5.243, "c": 7.209, "beta": 104.93}, "sites": [["Tl", "4i", 0.3042, 0, 0.7767], ["Tl", "4i", 0.4169, 0, 0.3673], ["Y", "2a", 0, 0, 0], ["Cl", "2b", 0, 0.5, 0], ["Cl", "4i", 0.0752, 0, 0.3545], ["Cl", "4i", 0.1174, 0, 0.8949], ["Cl", "4i", 0.2733, 0, 0.338]], "relaxed_in": "r²SCAN+rVV10", "starting_structure": "a calculated one from the Alexandria database"}, "values": {"r²SCAN_gap_without_the_coupling_eV": 3.45, "r²SCAN_gap_with_the_coupling_eV": 3.23, "valence_top_at": "near k = (0, 0.44, 0.01)", "conduction_bottom_at": "zone-boundary point k = (0, 0, 0.5)", "valence_spin_splitting_meV": 0, "valence_spin_splitting_coefficient_α_eV_Å": 0, "conduction_spin_splitting_meV": 0, "conduction_spin_splitting_coefficient_α_eV_Å": 0}, "ground_state": {"method": "r²SCAN+rVV10", "program": "dft", "energy_above_hull_meV_per_atom": 62, "magnetic_order": "none"}, "notes_on_the_results": {"notes": ["Without the coupling, the conduction edge at the zone-boundary point k = (0, 0, 0.5) has three levels within 448 meV. With it, the second pair of levels there lies 330 meV higher than the first, and the third 682 meV higher. The closest fit to one threefold level has a split-off energy of 420 meV, with the reverse of the coupling's sign in p orbitals. That doesn't count as a value, since levels so far apart may be unrelated, and fit by chance.", "Without the coupling, the valence edge isn't a threefold level that lies clear of the other bands, so it gets no split-off energy.", "The remaining notes are on the crystal's structure and ground state.", "The crystal's strongest bonds, judged by their lengths, formed layers before its relaxation, and now form a three-dimensional network."]}, "run_times": {"this_property": ["r²SCAN single point (12 atoms, 36 k-points): 8 s on 4 vCPUs (Intel Xeon).", "r²SCAN single point (12 atoms, 135 k-points): 14 s on 16 vCPUs (Intel Xeon).", "r²SCAN single point with band energies (12 atoms, 36 k-points, bands at 79 k-points): 11 s on 16 vCPUs (Intel Xeon).", "r²SCAN single point with band energies (12 atoms, 36 k-points, bands at 32 k-points): 19 s on 4 vCPUs (Intel Xeon).", "r²SCAN+SOC single point with band energies (12 atoms, 36 k-points, with a search for the band edges over many further k-points): 23 s on 16 vCPUs (Intel Xeon).", "Together these used 15 vCPU-minutes."]}}